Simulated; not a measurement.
{"formula": "Ba3Ca", "space_group": "Immm", "property": "plasma frequency and Fermi velocity", "method": {"name": "r²SCAN", "program": "The DFT code and BoltzTraP2 26.3.1", "known_error": "In our tests on 28 metals, its plasma frequencies missed the measured ones by 13% in the median and were mostly too high, most of all in the magnets Fe and FeSn, at 1.7 and 2.6 times the measured."}, "notes": ["BoltzTraP2 interpolated the bands from 7453 irreducible k-points. The sums over the Fermi surface are at 300 K, without spin–orbit coupling, averaged over magnetic domains. The plasma frequency is Drude's, unscreened. All electrons are taken to have one mean free path λ, which isn't calculated. Correlations that make electrons heavier are left out.", "These are the figures of the magnetic order that is given, and can change much with that order."], "caution": "The crystal's structure or ground state is in some doubt; see the notes after the results.", "values": {"plasma_frequency_eV": 0.75, "rms_fermi_velocity_1e5_m_per_s": 1.75, "resistivity_times_mean_free_path_1e-16_ohm_m2": 168, "lowest_plasma_frequency_eV": 0.66, "highest_plasma_frequency_eV": 0.84, "resistivity_times_mean_free_path_along_best_axis_1e-16_ohm_m2": 144, "resistivity_times_mean_free_path_along_worst_axis_1e-16_ohm_m2": 185}, "structure": {"cell": {"a": 4.91, "b": 6.953, "c": 14.089}, "sites": [["Ba", "2a", 0, 0, 0], ["Ba", "4j", 0.5, 0, 0.2638], ["Ca", "2c", 0.5, 0.5, 0]], "relaxed_in": "r²SCAN", "starting_structure": "a calculated one from the Alexandria database"}, "ground_state": {"method": "r²SCAN", "program": "dft", "energy_above_hull_meV_per_atom": 1, "magnetic_order": "antiferromagnetic", "kind_of_order_is_decided_in_this_method": false}, "notes_on_the_results": {"notes": ["The plasma frequency is 0.84 eV along b, 0.74 along a and 0.66 along c, with a root mean square of 0.75. On their own k-mesh, these sums have 0.42 states per eV and atom at the Fermi level.", "The resistivity times λ is 144 × 10⁻¹⁶ Ω m² along b, 181 along a and 185 along c, with a harmonic mean of 168.", "The remaining notes are on the crystal's structure and ground state.", "The magnetic order is undecided, since the lowest states are too close to rank with confidence. Only some starts reach its moments, and DFT often gives such a metal moments that the real one lacks, so this one's may not be real.", "In its magnetic order, a distortion strains the crystal by up to 0.8%, which is averaged out in the structure that is given."]}, "run_times": {"this_property": ["r²SCAN single point with band energies, 16 runs (8 atoms, 200 k-points, spin-polarised): from 33 s (bands at 144 k-points) to 2.5 min (bands at 1,491 k-points) on 16 vCPUs, summing to 24 min.", "BoltzTraP2, band interpolation and Boltzmann transport, 5 runs (8 atoms, 14 bands): from 3 s (51 irreducible k-points) to 29 s (2,480 irreducible k-points) on 4 vCPUs (AMD EPYC), summing to 47 s.", "BoltzTraP2, band interpolation and Boltzmann transport (8 atoms, 14 bands, 7,453 irreducible k-points): 3.3 min on 32 vCPUs (AMD EPYC).", "Together these used 8.2 vCPU-hours."]}}